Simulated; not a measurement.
{"formula": "CaAl6(SO4)4(OH)12", "space_group": "R-3m", "property": "infrared spectrum", "method": {"name": "r²SCAN+rVV10, from the harmonic vibrations at Γ and the Born charges, with the response to a field in r²SCAN", "program": "dft", "known_error": "In our tests of r²SCAN on 200 measured infrared and Raman lines of 41 crystals, half of the frequencies were within 1.6% and nine in ten within 7%, soft ones worst, but no intensity was compared with a measurement."}, "notes": ["By symmetry, the optical modes are 18A1g + 25Eg, seen in Raman spectra alone; 18A2u + 25Eu, seen in infrared spectra alone; and 7A1u + 7A2g, seen in neither.", "Only a few kinds of bond are examined in naming a mode's motion, so it may also stretch others.", "The lines are at their harmonic, transverse frequencies. Stability away from Γ wasn't calculated. Intensities are areas, averaged over directions and for a mole of the formula as it's written. A relative one has the largest as 100, and is null where symmetry forbids the line. Brackets give the direction of the field that is absorbed. Only the main shares of the kinetic energy are given.", "Harmonic stretches of bonds to H lie several per cent above the real ones.", "The remaining notes are on the crystal's structure and ground state.", "The gap in r²SCAN+rVV10 is typically 20 to 30% too narrow, by our tests."], "values": {"infrared_active_lines": 43, "strongest_line_cm-1": 1089, "its_intensity_km_per_mol": 8258, "total_intensity_km_per_mol": 38497, "highest_polar_longitudinal_frequency_cm-1": 3668, "lines": [{"frequency_cm-1": 95, "symmetry": "Eg", "relative_intensity": null, "raman_active": true, "kinetic_energy": "O 56%, Al 26%, S 15%"}, {"frequency_cm-1": 101, "symmetry": "Eu (⊥ c)", "relative_intensity": 4, "raman_active": false, "kinetic_energy": "Ca 88%"}, {"frequency_cm-1": 121, "symmetry": "A1g", "relative_intensity": null, "raman_active": true, "kinetic_energy": "O 60%, Al 24%"}, {"frequency_cm-1": 126, "symmetry": "A2g", "relative_intensity": null, "raman_active": false, "kinetic_energy": "O 87%", "motion": "turns SO₄ groups"}, {"frequency_cm-1": 158, "symmetry": "A1u", "relative_intensity": null, "raman_active": false, "kinetic_energy": "O 84%, Al 15%", "motion": "turns SO₄ groups"}, {"frequency_cm-1": 161, "symmetry": "Eg", "relative_intensity": null, "raman_active": true, "kinetic_energy": "O 68%, S 20%", "motion": "shifts SO₄ groups"}, {"frequency_cm-1": 162, "symmetry": "Eu (⊥ c)", "relative_intensity": 0, "raman_active": false, "kinetic_energy": "O 67%, S 28%", "motion": "shifts SO₄ groups"}, {"frequency_cm-1": 175, "symmetry": "A2g", "relative_intensity": null, "raman_active": false, "kinetic_energy": "O 100%", "motion": "turns SO₄ groups"}, {"frequency_cm-1": 178, "symmetry": "Eg", "relative_intensity": null, "raman_active": true, "kinetic_energy": "O 70%, S 23%", "motion": "shifts SO₄ groups"}, {"frequency_cm-1": 194, "symmetry": "A2u (∥ c)", "relative_intensity": 3, "raman_active": false, "kinetic_energy": "Ca 87%"}, {"frequency_cm-1": 200, "symmetry": "Eu (⊥ c)", "relative_intensity": 0, "raman_active": false, "kinetic_energy": "O 67%, Al 21%"}, {"frequency_cm-1": 213, "symmetry": "A1u", "relative_intensity": null, "raman_active": false, "kinetic_energy": "O 95%", "motion": "turns SO₄ groups"}, {"frequency_cm-1": 219, "symmetry": "Eu (⊥ c)", "relative_intensity": 2, "raman_active": false, "kinetic_energy": "O 75%"}, {"frequency_cm-1": 223, "symmetry": "Eg", "relative_intensity": null, "raman_active": true, "kinetic_energy": "O 68%, Al 23%"}, {"frequency_cm-1": 242, "symmetry": "A1g", "relative_intensity": null, "raman_active": true, "kinetic_energy": "O 67%, S 31%", "motion": "shifts SO₄ groups"}, {"frequency_cm-1": 244, "symmetry": "Eg", "relative_intensity": null, "raman_active": true, "kinetic_energy": "O 95%", "motion": "shifts OH groups"}, {"frequency_cm-1": 251, "symmetry": "Eu (⊥ c)", "relative_intensity": 0, "raman_active": false, "kinetic_energy": "O 91%", "motion": "shifts OH groups"}, {"frequency_cm-1": 260, "symmetry": "Eu (⊥ c)", "relative_intensity": 3, "raman_active": false, "kinetic_energy": "O 94%", "motion": "turns SO₄ groups"}, {"frequency_cm-1": 265, "symmetry": "A2u (∥ c)", "relative_intensity": 0, "raman_active": false, "kinetic_energy": "O 57%, S 36%", "motion": "shifts SO₄ groups"}, {"frequency_cm-1": 269, "symmetry": "Eg", "relative_intensity": null, "raman_active": true, "kinetic_energy": "O 91%"}, {"frequency_cm-1": 281, "symmetry": "A2g", "relative_intensity": null, "raman_active": false, "kinetic_energy": "Al 62%, O 34%"}, {"frequency_cm-1": 287, "symmetry": "A1u", "relative_intensity": null, "raman_active": false, "kinetic_energy": "Al 55%, O 41%"}, {"frequency_cm-1": 297, "symmetry": "Eu (⊥ c)", "relative_intensity": 7, "raman_active": false, "kinetic_energy": "O 82%"}, {"frequency_cm-1": 301, "symmetry": "Eg", "relative_intensity": null, "raman_active": true, "kinetic_energy": "O 94%"}, {"frequency_cm-1": 323, "symmetry": "A1g", "relative_intensity": null, "raman_active": true, "kinetic_energy": "O 77%, S 16%", "motion": "shifts OH groups"}, {"frequency_cm-1": 327, "symmetry": "A2u (∥ c)", "relative_intensity": 0, "raman_active": false, "kinetic_energy": "O 84%", "motion": "shifts OH groups"}, {"frequency_cm-1": 341, "symmetry": "A2u (∥ c)", "relative_intensity": 0, "raman_active": false, "kinetic_energy": "O 88%", "motion": "shifts OH groups"}, {"frequency_cm-1": 346, "symmetry": "Eu (⊥ c)", "relative_intensity": 15, "raman_active": false, "kinetic_energy": "Al 60%, O 37%"}, {"frequency_cm-1": 349, "symmetry": "Eg", "relative_intensity": null, "raman_active": true, "kinetic_energy": "O 47%, Al 45%"}, {"frequency_cm-1": 354, "symmetry": "Eg", "relative_intensity": null, "raman_active": true, "kinetic_energy": "Al 70%, O 29%"}, {"frequency_cm-1": 356, "symmetry": "Eu (⊥ c)", "relative_intensity": 0, "raman_active": false, "kinetic_energy": "Al 52%, O 42%"}, {"frequency_cm-1": 359, "symmetry": "A1g", "relative_intensity": null, "raman_active": true, "kinetic_energy": "O 87%", "motion": "shifts OH groups"}, {"frequency_cm-1": 402, "symmetry": "Eu (⊥ c)", "relative_intensity": 1, "raman_active": false, "kinetic_energy": "O 87%", "motion": "shifts OH groups"}, {"frequency_cm-1": 415, "symmetry": "Eg", "relative_intensity": null, "raman_active": true, "kinetic_energy": "O 87%", "motion": "shifts OH groups"}, {"frequency_cm-1": 419, "symmetry": "A2u (∥ c)", "relative_intensity": 13, "raman_active": false, "kinetic_energy": "O 41%, Al 41%"}, {"frequency_cm-1": 438, "symmetry": "A1g", "relative_intensity": null, "raman_active": true, "kinetic_energy": "O 71%", "motion": "shifts OH groups"}, {"frequency_cm-1": 446, "symmetry": "Eg", "relative_intensity": null, "raman_active": true, "kinetic_energy": "H 55%, O 44%", "motion": "turns OH groups"}, {"frequency_cm-1": 461, "symmetry": "Eu (⊥ c)", "relative_intensity": 9, "raman_active": false, "kinetic_energy": "H 56%, O 40%", "motion": "turns OH groups"}, {"frequency_cm-1": 468, "symmetry": "A2g", "relative_intensity": null, "raman_active": false, "kinetic_energy": "O 93%", "motion": "shifts OH groups"}, {"frequency_cm-1": 468, "symmetry": "A1u", "relative_intensity": null, "raman_active": false, "kinetic_energy": "O 93%", "motion": "shifts OH groups"}, {"frequency_cm-1": 477, "symmetry": "A1g", "relative_intensity": null, "raman_active": true, "kinetic_energy": "H 49%, Al 24%, O 24%"}, {"frequency_cm-1": 486, "symmetry": "Eg", "relative_intensity": null, "raman_active": true, "kinetic_energy": "O 97%", "motion": "bends SO₄ groups"}, {"frequency_cm-1": 496, "symmetry": "Eu (⊥ c)", "relative_intensity": 0, "raman_active": false, "kinetic_energy": "O 85%", "motion": "bends SO₄ groups"}, {"frequency_cm-1": 501, "symmetry": "A2u (∥ c)", "relative_intensity": 0, "raman_active": false, "kinetic_energy": "O 58%, H 26%, Al 15%", "motion": "shifts OH groups"}, {"frequency_cm-1": 503, "symmetry": "Eg", "relative_intensity": null, "raman_active": true, "kinetic_energy": "O 64%, H 33%", "motion": "bends SO₄ groups"}, {"frequency_cm-1": 505, "symmetry": "Eu (⊥ c)", "relative_intensity": 0, "raman_active": false, "kinetic_energy": "O 81%, H 18%", "motion": "bends SO₄ groups"}, {"frequency_cm-1": 516, "symmetry": "A2u (∥ c)", "relative_intensity": 15, "raman_active": false, "kinetic_energy": "Al 46%, H 39%"}, {"frequency_cm-1": 526, "symmetry": "A1g", "relative_intensity": null, "raman_active": true, "kinetic_energy": "Al 77%", "motion": "stretches Al–O"}, {"frequency_cm-1": 545, "symmetry": "A1g", "relative_intensity": null, "raman_active": true, "kinetic_energy": "O 88%", "motion": "shifts OH groups"}, {"frequency_cm-1": 547, "symmetry": "A2u (∥ c)", "relative_intensity": 0, "raman_active": false, "kinetic_energy": "O 75%, Al 18%", "motion": "shifts OH groups"}, {"frequency_cm-1": 583, "symmetry": "Eg", "relative_intensity": null, "raman_active": true, "kinetic_energy": "O 73%, Al 21%", "motion": "shifts OH groups"}, {"frequency_cm-1": 591, "symmetry": "Eu (⊥ c)", "relative_intensity": 20, "raman_active": false, "kinetic_energy": "O 85%", "motion": "shifts OH groups"}, {"frequency_cm-1": 602, "symmetry": "Eu (⊥ c)", "relative_intensity": 23, "raman_active": false, "kinetic_energy": "O 44%, Al 38%", "motion": "stretches Al–O"}, {"frequency_cm-1": 604, "symmetry": "A2u (∥ c)", "relative_intensity": 12, "raman_active": false, "kinetic_energy": "O 39%, Al 36%, H 23%", "motion": "stretches Al–O"}, {"frequency_cm-1": 612, "symmetry": "Eg", "relative_intensity": null, "raman_active": true, "kinetic_energy": "O 54%, Al 37%", "motion": "stretches Al–O"}, {"frequency_cm-1": 630, "symmetry": "A1g", "relative_intensity": null, "raman_active": true, "kinetic_energy": "O 72%", "motion": "bends SO₄ groups"}, {"frequency_cm-1": 639, "symmetry": "Eg", "relative_intensity": null, "raman_active": true, "kinetic_energy": "O 69%, S 17%", "motion": "bends SO₄ groups"}, {"frequency_cm-1": 640, "symmetry": "Eu (⊥ c)", "relative_intensity": 1, "raman_active": false, "kinetic_energy": "O 66%, Al 16%", "motion": "bends SO₄ groups"}, {"frequency_cm-1": 644, "symmetry": "A2u (∥ c)", "relative_intensity": 10, "raman_active": false, "kinetic_energy": "O 73%", "motion": "bends SO₄ groups"}, {"frequency_cm-1": 645, "symmetry": "A1g", "relative_intensity": null, "raman_active": true, "kinetic_energy": "O 76%", "motion": "bends SO₄ groups"}, {"frequency_cm-1": 654, "symmetry": "Eu (⊥ c)", "relative_intensity": 11, "raman_active": false, "kinetic_energy": "O 72%, Al 16%", "motion": "stretches Al–O"}, {"frequency_cm-1": 662, "symmetry": "A2u (∥ c)", "relative_intensity": 2, "raman_active": false, "kinetic_energy": "O 85%", "motion": "bends SO₄ groups"}, {"frequency_cm-1": 664, "symmetry": "Eg", "relative_intensity": null, "raman_active": true, "kinetic_energy": "O 69%", "motion": "stretches Al–O"}, {"frequency_cm-1": 671, "symmetry": "A2g", "relative_intensity": null, "raman_active": false, "kinetic_energy": "O 71%, Al 24%", "motion": "shifts OH groups"}, {"frequency_cm-1": 671, "symmetry": "A1u", "relative_intensity": null, "raman_active": false, "kinetic_energy": "O 71%, Al 24%", "motion": "shifts OH groups"}, {"frequency_cm-1": 673, "symmetry": "Eg", "relative_intensity": null, "raman_active": true, "kinetic_energy": "O 73%", "motion": "stretches Al–O"}, {"frequency_cm-1": 674, "symmetry": "Eu (⊥ c)", "relative_intensity": 12, "raman_active": false, "kinetic_energy": "O 70%, Al 15%", "motion": "stretches Al–O"}, {"frequency_cm-1": 689, "symmetry": "A1g", "relative_intensity": null, "raman_active": true, "kinetic_energy": "O 41%, Al 27%, H 26%"}, {"frequency_cm-1": 814, "symmetry": "Eg", "relative_intensity": null, "raman_active": true, "kinetic_energy": "H 89%", "motion": "turns OH groups"}, {"frequency_cm-1": 815, "symmetry": "Eu (⊥ c)", "relative_intensity": 2, "raman_active": false, "kinetic_energy": "H 89%", "motion": "turns OH groups"}, {"frequency_cm-1": 888, "symmetry": "A2u (∥ c)", "relative_intensity": 18, "raman_active": false, "kinetic_energy": "H 91%", "motion": "turns OH groups"}, {"frequency_cm-1": 919, "symmetry": "A1g", "relative_intensity": null, "raman_active": true, "kinetic_energy": "H 85%", "motion": "turns OH groups"}, {"frequency_cm-1": 1014, "symmetry": "A2u (∥ c)", "relative_intensity": 0, "raman_active": false, "kinetic_energy": "O 98%", "motion": "stretches S–O symmetrically"}, {"frequency_cm-1": 1015, "symmetry": "A1g", "relative_intensity": null, "raman_active": true, "kinetic_energy": "O 97%", "motion": "stretches S–O symmetrically"}, {"frequency_cm-1": 1028, "symmetry": "A2u (∥ c)", "relative_intensity": 2, "raman_active": false, "kinetic_energy": "O 99%", "motion": "stretches S–O symmetrically"}, {"frequency_cm-1": 1031, "symmetry": "A1g", "relative_intensity": null, "raman_active": true, "kinetic_energy": "O 97%", "motion": "stretches S–O symmetrically"}, {"frequency_cm-1": 1058, "symmetry": "A2g", "relative_intensity": null, "raman_active": false, "kinetic_energy": "H 93%", "motion": "turns OH groups"}, {"frequency_cm-1": 1059, "symmetry": "A1u", "relative_intensity": null, "raman_active": false, "kinetic_energy": "H 93%", "motion": "turns OH groups"}, {"frequency_cm-1": 1078, "symmetry": "Eg", "relative_intensity": null, "raman_active": true, "kinetic_energy": "O 40%, H 31%, S 29%", "motion": "stretches S–O antisymmetrically"}, {"frequency_cm-1": 1089, "symmetry": "Eu (⊥ c)", "relative_intensity": 100, "raman_active": false, "kinetic_energy": "O 41%, H 30%, S 28%", "motion": "stretches S–O antisymmetrically"}, {"frequency_cm-1": 1089, "symmetry": "Eg", "relative_intensity": null, "raman_active": true, "kinetic_energy": "O 40%, H 32%, S 27%", "motion": "stretches S–O antisymmetrically"}, {"frequency_cm-1": 1102, "symmetry": "Eu (⊥ c)", "relative_intensity": 0, "raman_active": false, "kinetic_energy": "H 41%, O 35%, S 24%", "motion": "stretches S–O antisymmetrically"}, {"frequency_cm-1": 1129, "symmetry": "A2g", "relative_intensity": null, "raman_active": false, "kinetic_energy": "H 91%", "motion": "turns OH groups"}, {"frequency_cm-1": 1130, "symmetry": "A1u", "relative_intensity": null, "raman_active": false, "kinetic_energy": "H 91%", "motion": "turns OH groups"}, {"frequency_cm-1": 1158, "symmetry": "Eu (⊥ c)", "relative_intensity": 0, "raman_active": false, "kinetic_energy": "H 52%, O 29%, S 17%", "motion": "turns OH groups"}, {"frequency_cm-1": 1160, "symmetry": "Eg", "relative_intensity": null, "raman_active": true, "kinetic_energy": "H 59%, O 26%", "motion": "turns OH groups"}, {"frequency_cm-1": 1184, "symmetry": "A1g", "relative_intensity": null, "raman_active": true, "kinetic_energy": "O 55%, S 45%", "motion": "stretches S–O antisymmetrically"}, {"frequency_cm-1": 1192, "symmetry": "Eu (⊥ c)", "relative_intensity": 0, "raman_active": false, "kinetic_energy": "H 61%, O 24%", "motion": "turns OH groups"}, {"frequency_cm-1": 1194, "symmetry": "A1g", "relative_intensity": null, "raman_active": true, "kinetic_energy": "O 53%, S 44%", "motion": "stretches S–O antisymmetrically"}, {"frequency_cm-1": 1195, "symmetry": "Eg", "relative_intensity": null, "raman_active": true, "kinetic_energy": "H 62%, O 23%", "motion": "turns OH groups"}, {"frequency_cm-1": 1197, "symmetry": "A2u (∥ c)", "relative_intensity": 38, "raman_active": false, "kinetic_energy": "O 53%, S 45%", "motion": "stretches S–O antisymmetrically"}, {"frequency_cm-1": 1269, "symmetry": "A2u (∥ c)", "relative_intensity": 1, "raman_active": false, "kinetic_energy": "O 53%, S 46%", "motion": "stretches S–O antisymmetrically"}, {"frequency_cm-1": 3531, "symmetry": "Eg", "relative_intensity": null, "raman_active": true, "kinetic_energy": "H 94%", "motion": "stretches O–H"}, {"frequency_cm-1": 3532, "symmetry": "Eu (⊥ c)", "relative_intensity": 57, "raman_active": false, "kinetic_energy": "H 94%", "motion": "stretches O–H"}, {"frequency_cm-1": 3590, "symmetry": "A1g", "relative_intensity": null, "raman_active": true, "kinetic_energy": "H 94%", "motion": "stretches O–H"}, {"frequency_cm-1": 3594, "symmetry": "A2u (∥ c)", "relative_intensity": 24, "raman_active": false, "kinetic_energy": "H 94%", "motion": "stretches O–H"}, {"frequency_cm-1": 3606, "symmetry": "Eu (⊥ c)", "relative_intensity": 35, "raman_active": false, "kinetic_energy": "H 94%", "motion": "stretches O–H"}, {"frequency_cm-1": 3606, "symmetry": "Eg", "relative_intensity": null, "raman_active": true, "kinetic_energy": "H 94%", "motion": "stretches O–H"}, {"frequency_cm-1": 3649, "symmetry": "A1g", "relative_intensity": null, "raman_active": true, "kinetic_energy": "H 94%", "motion": "stretches O–H"}, {"frequency_cm-1": 3654, "symmetry": "A2u (∥ c)", "relative_intensity": 23, "raman_active": false, "kinetic_energy": "H 94%", "motion": "stretches O–H"}]}, "structure": {"cell": {"a": 6.962, "c": 32.873}, "sites": [["Ca", "3a", 0, 0, 0], ["Al", "18h", 0.1653, 0.8347, 0.5842], ["H", "18h", 0.1339, 0.8661, 0.7239], ["H", "18h", 0.1445, 0.8555, 0.2199], ["S", "6c", 0, 0, 0.1519], ["S", "6c", 0, 0, 0.3429], ["O", "6c", 0, 0, 0.1963], ["O", "6c", 0, 0, 0.2986], ["O", "18h", 0.116, 0.884, 0.1368], ["O", "18h", 0.1159, 0.8841, 0.6419], ["O", "18h", 0.1213, 0.8787, 0.9353], ["O", "18h", 0.1298, 0.8702, 0.4267]], "relaxed_in": "r²SCAN+rVV10", "starting_structure": "a calculated one from the Materials Project"}, "ground_state": {"method": "r²SCAN+rVV10", "program": "dft", "energy_above_hull_meV_per_atom": 0, "magnetic_order": "none"}, "notes_on_the_results": {"notes": ["The Born charges, as means over directions and each element's atoms, are 2.60 for Ca, 3.03 for Al, 0.58 for H, 3.55 for S and −1.50 for O. A line's dipole needn't follow from the mean Born charges, since their principal values run from 0.34 to 1.00 for H and from −2.48 to −0.90 for O."]}, "run_times": {"this_property": ["r²SCAN+rVV10 finite-difference Γ-point phonons with their ground state (51 atoms, 25 k-points): 5.3 min on 16 vCPUs (Intel Xeon).", "r²SCAN DFPT permittivity and Born charges with their ground state (51 atoms, 25 k-points, further k-points of its own for the field's response): 18 s on 16 vCPUs (AMD EPYC).", "Together these used 90 vCPU-minutes."]}}